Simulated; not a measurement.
{"title": "Solution and diffusion of S in amorphous WSi₂", "host": "amorphous WSi₂", "guest": "S", "method": "Plane-wave PAW DFT in VASP 6.6.1, as means over periodic cells of 100 to 120 atoms that learned potentials quenched. The learned potential PET-MAD-S 1.6 mapped the guest's sites and hops. r²SCAN chose among them, and relaxed the lowest site and the highest saddle. PBEsol and RPBE are single points on those structures, scaled to their own volumes of the host, and may themselves prefer others. The searches, relaxations and vibrations used 400 eV, the k-point (¼, ¼, ¼), Gaussian smearing of 0.15 eV and, for most elements, cheaper PAW files. The final single points used 500 eV, a shifted 2×2×2 mesh and smearing of 0.1 eV, extrapolated to none, with the files Si, S_h, W_sv. Atoms were moved without spin. r²SCAN's final run was repeated from starting moments for the glass alone, and for another structure if that or a rough test of its own gained over 0.01 eV. The lower counts, and the other methods have no spin. r²SCAN favours moments, so a few μB in a cell needn't mean that the real glass is magnetic. The potential's own forces on the glass alone were subtracted from it, and we added weak springs against the glass's rearrangements, which it puts too low. Sites and tops were ranked by DFT's single points, less the potential's estimate of their further relaxation, and it also chose the steps of DFT's relaxations. The highest saddle was converged on DFT's forces, has a negative curvature along its mode, and was relaxed to both sides. The energies of the other sites and tops are r²SCAN's single points at structures that the potential relaxed, and so are too high, and can lie over the converged saddle. The chain's neighbours and jumps are all the potential's, and its sample of places is spread evenly over the potential's ranking.", "lab_check": "This sort of case hasn't been checked against measurements. For H in metallic glasses, the same calculation mostly gave barriers that were too high, by 30 to 80%, and too low a D.", "known_errors": "Six cells with H, O or F were repeated in r²SCAN in four ways: on a 3×3×3 mesh, at 600 eV with more exact PAW files, relaxed on the final settings, and in a second program (our DFT code). The activation energy of diffusion moved by at most 0.08 eV or 6%, and the solution energy by at most 0.03 eV or 14% for H, and 0.11 eV or 3% for O and F. The search can err by more. A harder map, from another seed, changed neither energy in three cells with H. In six with O or F it left the solution energy alone, and changed the activation energy by −7 to +3%, or once by −13% through a fall of the glass's own. In three with Cl it moved the solution energy by −0.9 to +0.2 eV (up to 70%), and the activation energy by −8 to +39%. Relaxing four more sites in DFT gave a lower total energy in 2 of 12 cells with O or F, by 8 and 24% of the activation energy, perhaps through falls of the glass's own. No other guest had these tests. They came before a further search, with the guest in each host atom's place, which a cell names if it had it. Between the cells of one glass, the activation energy of diffusion has a standard deviation of about 15%. The solution energy's is 0.06 eV for H in alloys and 0.2 eV in nitrides and carbides (of a typical 0.4 eV), 0.2 to 0.3 eV for N, O and F (about 10%), 0.3 to 0.4 eV for B, C and Cl (35 to 50%), and 0.2, 0.45 and 0.7 eV for He, S and Ar (about 20%). Br's is 0.7 eV, as large as its typical value. A smaller difference between two hosts may be chance.", "the_host": {"cells": "3 periodic cells with no surface, chosen from four or five for a low energy and no strong Bragg peak, though so small a cell can be partly ordered or demixed. Learned potentials quenched them from the melt (NEP89, under 1 GPa, at about 2 and 10 K/ps). The learned PET-MAD-S 1.6 annealed each briefly and kept whichever of 580 or more local disturbances, swaps of unlike atoms among them, lowered it, and r²SCAN relaxed it to about zero stress, in our DFT code, which also gave its density and modulus. Such a glass can still settle further, and a deposited film can be more porous, less pure or crystalline.", "atoms_in_a_cell": {"Si": 72, "W": 36}, "density_g_cm3": 9.02, "rough_bulk_modulus_GPa": 180.0}, "definitions": "The guest is one added, neutral atom in a cell of fixed size. No atom is taken out, so a slow reaction with the film could end lower. Its solution energy is that of the lowest site found, over the glass and one atom's share of triplet S₂ gas, in the same method. The activation energy of permeation is that of the highest saddle on the lowest chain of hops found that repeats without end, in whichever direction is easiest, from the same zero, and can be negative. That of diffusion is the difference of the two. Both are for a dilute guest that has found the lowest site, with no pores, surfaces or other guests, and none of the three includes vibrations. A chain restores the glass once in each period, so any easier way that leaves it changed, as by trading places with its atoms, is missed. Sites at which the potential shows that the glass has had a fall of its own aren't used. Where DFT still finds that the glass's moves at the site or the saddle lower it without the guest, that energy counts from the lower glass. The guest's own damage can hide such a fall, and none is taken out of the total energies of the chain and the other places. Vibrations are the guest's own, harmonic, with the host held, and at the saddle the two highest count. All three can be real there, since the unstable mode also moves the host. A zero-point term is to be added to its energy. D can be off by several orders of magnitude, and by most when cold. It's the chain's mean squared jump times the quantum harmonic rate from the lowest site over the highest saddle, with no tunnelling, no other sites filled and no other saddles. Its mean over the cells is geometric. A partial volume comes from the rise in pressure and the host's rough bulk modulus, and so does the estimated change at a relaxed volume, which isn't included in any value. Neighbours are at most 15% farther than the nearest atom, or 28% once each distance is divided by the sum of the two covalent radii. atoms_near gives the x, y and z from the guest, in Å, of the atoms within 3.4 Å. Charges are Bader's.", "means_over_the_cells": {"solution_energy_eV": {"PBEsol": -1.07, "RPBE": -0.43}, "activation_energy_of_permeation_eV": {"r²SCAN": 2.62, "PBEsol": 2.15, "RPBE": 2.66}, "activation_energy_of_diffusion_eV": {"r²SCAN": 3.34, "PBEsol": 3.22, "RPBE": 3.09}, "zero-point_terms_eV": {"r²SCAN": {"solution_energy": 0.04, "activation_energy_of_permeation": 0.02, "activation_energy_of_diffusion": -0.01}}, "log10_of_D_in_m²_per_s": {"25 °C": {"r²SCAN": -63.2, "PBEsol": -61.3, "RPBE": -59.0, "spread": 4.2}, "100 °C": {"r²SCAN": -51.9, "PBEsol": -50.3, "RPBE": -48.5, "spread": 3.4}, "400 °C": {"r²SCAN": -31.8, "PBEsol": -30.9, "RPBE": -29.9, "spread": 1.9}}, "log10_of_the_ideal_gas's_pressure_in_bar_that_half_fills_the_lowest_site": {"25 °C": {"r²SCAN": -13.3, "PBEsol": -25.2, "RPBE": -3.5, "spread": 21.7}, "100 °C": {"r²SCAN": -8.6, "PBEsol": -18.1, "RPBE": -0.7, "spread": 17.4}, "400 °C": {"r²SCAN": -0.3, "PBEsol": -5.6, "RPBE": 4.0, "spread": 9.6}}}, "methods_agree_on_the_sign_of": {"solution_energy": true, "activation_energy_of_permeation": true}, "methods'_spread_as_a_%_of_the_activation_energy_of_diffusion": 7, "by_cell": {"cell 1": {"search": "On the potential, 220 starts, 100 shakes of the lower sites and 761 rough paths gave sites at 166 places over 1 Å apart, and 45 saddles. No saddles were found to join 19 of the paths that were refined, which count by their highest points. In its further search for the lowest site, 540 starts had the guest in a host atom's place, and that atom in a hole beside it.", "solution_energy_eV": {"r²SCAN": -0.3, "PBEsol": -0.78, "RPBE": -0.02}, "activation_energy_of_permeation_eV": {"r²SCAN": 2.78, "PBEsol": 2.29, "RPBE": 2.78}, "activation_energy_of_diffusion_eV": {"r²SCAN": 3.08, "PBEsol": 3.07, "RPBE": 2.8}, "r²SCAN": {"lowest_site": {"neighbours_Å": "Si 2.32, W 2.37, W 2.43, W 2.56, Si 2.58", "charge_e": -1.05, "cell's_moment_μB": {"with_the_guest": 0.0, "glass_alone": 0.0}, "wavenumbers_per_cm": "301, 317, 375", "partial_volume_Å³": 11.0, "estimated_change_at_a_relaxed_volume_eV": -0.06, "host's_largest_move_Å": "Si 3.29", "without_the_guest": "the glass relaxes to another state, at +1.11 eV on the searches' settings", "atoms_near": "Si 1.47 1.63 0.76; W -1.70 1.46 -0.78; W -1.53 -1.01 1.61; W 1.32 -1.65 -1.44; Si -0.99 -2.29 -0.69; Si 2.30 -1.40 0.85; Si 2.36 0.81 -1.49; Si 0.50 2.35 -2.03; Si -1.21 0.49 -2.95; Si 0.85 -1.24 2.91; Si -1.69 1.52 2.36"}, "highest_saddle": {"neighbours_Å": "Si 2.17, W 2.36, W 2.37, Si 2.45, W 2.78", "charge_e": -1.21, "cell's_moment_μB": {"with_the_guest": 0.0, "glass_alone": 0.0}, "wavenumbers_per_cm": "148, 355, 373", "partial_volume_Å³": 22.2, "estimated_change_at_a_relaxed_volume_eV": -0.2, "host's_largest_move_Å": "Si 1.51", "without_the_guest": "the glass relaxes to another state, at +0.18 eV on the searches' settings", "atoms_near": "Si -1.17 -1.21 -1.37; W 1.80 0.89 -1.24; W 0.79 -0.63 2.14; Si -1.56 1.87 0.20; Si 1.25 2.05 1.35; W -0.68 -2.62 0.64; Si -1.85 -0.79 1.94; Si 2.09 -1.55 -1.55; Si 3.00 0.10 0.92; W -1.07 1.55 -2.62; W -1.18 1.58 2.65"}, "total_energies_over_the_lowest_site's_on_the_searches'_settings_eV": {"an_even_sample_of_the_places": [["3 Si, 3 W", 0.71], ["2 Si, 4 W", 1.25], ["3 Si, 3 W", 1.73], ["3 Si, 2 W", 2.06], ["2 Si, 4 W", 2.13], ["3 Si, 4 W", 2.64], ["1 Si, 3 W", 2.92], ["3 Si, 1 W", 2.58], ["4 Si, 1 W", 3.08], ["3 Si, 3 W", 3.9]], "one_period_of_the_chain": [{"from": "3 Si, 2 W", "site_eV": 2.7, "jump_Å": 2.0, "through": "2 Si, 3 W", "converged_saddle_eV": 3.05}, {"from": "3 Si, 3 W", "site_eV": 2.47, "jump_Å": 1.4, "through": "2 Si, 3 W", "top_eV": 2.34}, {"from": "3 Si, 2 W", "site_eV": 1.01, "jump_Å": 1.7, "through": "4 Si, 2 W", "rough_path's_top_eV": 2.2}, {"from": "3 Si, 2 W", "site_eV": 0.83, "jump_Å": 0.7, "through": "3 Si, 2 W", "top_eV": 1.83}, {"from": "3 Si, 1 W", "site_eV": 1.87, "jump_Å": 1.1, "through": "2 Si, 2 W", "top_eV": 2.25}, {"from": "2 Si, 2 W", "site_eV": 1.54, "jump_Å": 0.6, "through": "3 Si, 3 W", "rough_path's_top_eV": 1.7}, {"from": "4 Si, 3 W", "site_eV": 1.67, "jump_Å": 2.3, "through": "3 Si, 2 W", "rough_path's_top_eV": 2.56}, {"from": "2 Si, 2 W", "site_eV": 2.13, "jump_Å": 1.3, "through": "2 Si, 1 W", "top_eV": 2.51}, {"from": "3 Si, 1 W", "site_eV": 2.02, "jump_Å": 0.9, "through": "3 Si, 2 W", "top_eV": 1.97}, {"from": "2 Si, 1 W", "site_eV": 1.83, "jump_Å": 0.5, "through": "2 Si, 1 W", "top_eV": 2.78}, {"from": "2 Si, 1 W", "site_eV": 1.3, "jump_Å": 2.8, "through": "4 Si, 3 W", "rough_path's_top_eV": 2.73}, {"from": "2 Si, 3 W", "site_eV": 1.51, "jump_Å": 0.2, "through": "2 Si, 3 W", "top_eV": 2.33}, {"from": "1 Si, 3 W", "site_eV": 1.63, "jump_Å": 1.0, "through": "2 Si, 3 W", "top_eV": 1.85}, {"from": "3 Si, 2 W", "site_eV": 1.66, "jump_Å": 0.0, "through": "3 Si, 2 W", "top_eV": 1.6}, {"from": "3 Si, 2 W", "site_eV": 1.57, "jump_Å": 1.4, "through": "3 Si, 1 W", "top_eV": 2.08}, {"from": "3 Si, 1 W", "site_eV": 1.76, "jump_Å": 1.8, "through": "5 Si, 2 W", "top_eV": 2.45}, {"from": "4 Si, 2 W", "site_eV": 2.5, "jump_Å": 0.6, "through": "4 Si, 2 W", "top_eV": 2.58}, {"from": "4 Si, 1 W", "site_eV": 2.63, "jump_Å": 0.8, "through": "3 Si, 2 W", "top_eV": 2.94}, {"from": "4 Si, 2 W", "site_eV": 2.91, "jump_Å": 1.0, "through": "4 Si, 3 W", "top_eV": 3.0}, {"from": "3 Si, 3 W", "site_eV": 2.19, "jump_Å": 0.4, "through": "3 Si, 3 W", "top_eV": 2.24}, {"from": "3 Si, 3 W", "site_eV": 2.11, "jump_Å": 0.5, "through": "3 Si, 3 W", "top_eV": 2.29}, {"from": "2 Si, 3 W", "site_eV": 2.12, "jump_Å": 1.4, "through": "2 Si, 3 W", "rough_path's_top_eV": 2.26}, {"from": "2 Si, 2 W", "site_eV": 1.65, "jump_Å": 1.5, "through": "2 Si, 2 W", "top_eV": 2.67}, {"from": "3 Si, 3 W", "site_eV": 1.49, "jump_Å": 1.8, "through": "2 Si, 3 W", "top_eV": 3.2}, {"from": "2 Si, 4 W", "site_eV": 2.13, "jump_Å": 1.4, "through": "1 Si, 3 W", "rough_path's_top_eV": 2.82}, {"from": "3 Si, 3 W", "site_eV": 2.42, "jump_Å": 0.1, "through": "3 Si, 3 W", "top_eV": 2.74}, {"from": "2 Si, 3 W", "site_eV": 2.71, "jump_Å": 0.4, "through": "2 Si, 3 W", "top_eV": 3.28}, {"from": "3 Si, 2 W", "site_eV": 2.82, "jump_Å": 0.0, "through": "3 Si, 2 W", "top_eV": 2.81}]}}}, "cell 2": {"search": "On the potential, 220 starts, 100 shakes of the lower sites and 693 rough paths gave sites at 170 places over 1 Å apart, and 36 saddles. No saddles were found to join 18 of the paths that were refined, which count by their highest points. In its further search for the lowest site, 540 starts had the guest in a host atom's place, and that atom in a hole beside it.", "solution_energy_eV": {"PBEsol": -1.19, "RPBE": -0.64}, "activation_energy_of_permeation_eV": {"r²SCAN": 2.58, "PBEsol": 2.09, "RPBE": 2.69}, "activation_energy_of_diffusion_eV": {"r²SCAN": 3.57, "PBEsol": 3.28, "RPBE": 3.33}, "r²SCAN": {"lowest_site": {"neighbours_Å": "Si 2.19, Si 2.36, Si 2.36, W 2.47", "charge_e": -1.35, "cell's_moment_μB": {"with_the_guest": 0.0, "glass_alone": 0.0}, "wavenumbers_per_cm": "275, 298, 357", "partial_volume_Å³": 23.1, "estimated_change_at_a_relaxed_volume_eV": -0.24, "host's_largest_move_Å": "W 2.66", "without_the_guest": "the glass relaxes to another state, at +0.46 eV on the searches' settings", "atoms_near": "Si -1.70 0.67 -1.19; Si 0.56 -1.89 1.29; Si 1.75 -0.63 -1.46; W -0.27 2.23 1.01; Si 1.70 2.08 -0.57; Si -1.64 -2.03 -1.52; Si -1.42 0.45 2.64; Si -0.38 1.58 -2.95"}, "highest_saddle": {"neighbours_Å": "Si 2.11, Si 2.12, Si 2.34, W 2.72", "charge_e": -1.45, "cell's_moment_μB": {"with_the_guest": 0.0, "glass_alone": 0.0}, "wavenumbers_per_cm": "52i, 292, 400", "partial_volume_Å³": 10.2, "estimated_change_at_a_relaxed_volume_eV": -0.06, "host's_largest_move_Å": "Si 1.81", "without_the_guest": "the glass relaxes to another state, at +0.12 eV on the searches' settings", "atoms_near": "Si 0.54 -0.15 2.04; Si -0.21 -1.67 -1.29; Si -0.30 2.32 0.01; W 1.18 -2.35 0.71; Si -1.72 0.49 -2.32; Si 2.22 -1.38 -1.39; Si 1.94 1.09 -2.08; Si -1.51 -2.22 1.50"}, "total_energies_over_the_lowest_site's_on_the_searches'_settings_eV": {"an_even_sample_of_the_places": [["3 Si, 1 W", 1.53], ["3 Si, 1 W", 1.83], ["2 Si, 3 W", 1.57], ["1 Si, 3 W", 2.46], ["2 Si, 3 W", 2.25], ["4 Si, 3 W", 3.01], ["2 Si, 2 W", 3.23], ["4 Si, 3 W", 3.06], ["2 Si, 2 W", 3.15], ["3 Si, 3 W", 3.2]], "one_period_of_the_chain": [{"from": "3 Si, 2 W", "site_eV": 2.12, "jump_Å": 3.2, "through": "3 Si, 1 W", "converged_saddle_eV": 3.34}, {"from": "3 Si, 2 W", "site_eV": 2.09, "jump_Å": 0.0, "through": "3 Si, 2 W", "top_eV": 2.07}, {"from": "3 Si, 2 W", "site_eV": 1.96, "jump_Å": 0.9, "through": "3 Si, 2 W", "top_eV": 2.05}, {"from": "3 Si, 1 W", "site_eV": 1.53, "jump_Å": 0.6, "saddle": "none on the potential"}, {"from": "4 Si, 1 W", "site_eV": 2.12, "jump_Å": 0.1, "saddle": "none on the potential"}, {"from": "4 Si, 1 W", "site_eV": 2.18, "jump_Å": 2.0, "through": "4 Si, 1 W", "rough_path's_top_eV": 2.12}, {"from": "2 Si, 1 W", "site_eV": 1.51, "jump_Å": 1.3, "through": "2 Si, 1 W", "rough_path's_top_eV": 1.54}, {"from": "1 Si, 2 W", "site_eV": 0.91, "jump_Å": 0.4, "through": "2 Si, 2 W", "top_eV": 1.13}, {"from": "2 Si, 2 W", "site_eV": 1.1, "jump_Å": 1.7, "through": "2 Si, 1 W", "top_eV": 1.42}, {"from": "2 Si, 1 W", "site_eV": 0.93, "jump_Å": 1.6, "through": "2 Si, 1 W", "top_eV": 2.23}, {"from": "3 Si, 1 W", "site_eV": 1.52, "jump_Å": 0.9, "through": "3 Si, 2 W", "top_eV": 1.5}, {"from": "4 Si, 2 W", "site_eV": 0.75, "jump_Å": 1.6, "through": "5 Si, 1 W", "top_eV": 1.51}, {"from": "6 Si, 1 W", "site_eV": 1.09, "jump_Å": 1.1, "through": "3 Si, 2 W", "top_eV": 2.18}, {"from": "3 Si, 2 W", "site_eV": 2.14, "jump_Å": 0.2, "through": "3 Si, 2 W", "top_eV": 2.26}, {"from": "3 Si, 2 W", "site_eV": 2.36, "jump_Å": 2.6, "through": "3 Si, 2 W", "rough_path's_top_eV": 2.28}, {"from": "3 Si, 1 W", "site_eV": 1.83, "jump_Å": 1.6, "through": "2 Si, 1 W", "rough_path's_top_eV": 2.15}, {"from": "1 Si, 3 W", "site_eV": 0.93, "jump_Å": 2.2, "through": "2 Si, 3 W", "top_eV": 2.5}, {"from": "3 Si, 3 W", "site_eV": 2.39, "jump_Å": 1.9, "through": "4 Si, 2 W", "top_eV": 3.06}, {"from": "5 Si, 1 W", "site_eV": 1.95, "jump_Å": 0.0, "saddle": "none on the potential"}, {"from": "5 Si, 1 W", "site_eV": 1.97, "jump_Å": 1.8, "through": "3 Si", "top_eV": 2.56}, {"from": "3 Si, 1 W", "site_eV": 2.53, "jump_Å": 1.7, "through": "3 Si, 2 W", "top_eV": 2.97}, {"from": "1 Si, 2 W", "site_eV": 1.9, "jump_Å": 0.7, "through": "2 Si, 3 W", "top_eV": 2.11}]}}}, "cell 3": {"search": "On the potential, 220 starts, 100 shakes of the lower sites and 732 rough paths gave sites at 154 places over 1 Å apart, and 52 saddles. No saddles were found to join 30 of the paths that were refined, which count by their highest points. In its further search for the lowest site, 540 starts had the guest in a host atom's place, and that atom in a hole beside it.", "solution_energy_eV": {"PBEsol": -1.25, "RPBE": -0.63}, "activation_energy_of_permeation_eV": {"r²SCAN": 2.48, "PBEsol": 2.07, "RPBE": 2.5}, "activation_energy_of_diffusion_eV": {"r²SCAN": 3.35, "PBEsol": 3.32, "RPBE": 3.13}, "r²SCAN": {"lowest_site": {"neighbours_Å": "W 2.34, W 2.40, W 2.40, Si 2.41", "charge_e": -0.99, "cell's_moment_μB": {"with_the_guest": 0.0, "glass_alone": 0.0}, "wavenumbers_per_cm": "271, 358, 396", "partial_volume_Å³": 19.1, "estimated_change_at_a_relaxed_volume_eV": -0.16, "host's_largest_move_Å": "W 2.21", "without_the_guest": "the glass relaxes to another state, at +0.12 eV on the searches' settings", "atoms_near": "W 0.32 -1.42 -1.84; W -0.29 -2.22 0.85; W 2.19 -0.78 0.63; Si -1.39 1.86 0.62; Si 0.84 0.90 -2.49; Si 0.51 -0.83 2.68; Si 1.71 1.22 2.09; Si -2.22 -0.81 -2.21; Si 3.07 1.35 -0.47"}, "highest_saddle": {"neighbours_Å": "Si 2.11, Si 2.13, W 2.31", "charge_e": -1.44, "cell's_moment_μB": {"with_the_guest": 0.0, "glass_alone": 0.0}, "wavenumbers_per_cm": "102i, 354, 461", "partial_volume_Å³": 24.9, "estimated_change_at_a_relaxed_volume_eV": -0.26, "host's_largest_move_Å": "Si 1.20", "without_the_guest": "the glass relaxes back", "atoms_near": "Si -1.25 -1.61 0.54; Si -0.11 2.04 0.59; W 1.18 -1.51 -1.29; Si 2.14 0.75 1.31; Si 0.61 0.75 -2.46; W -2.76 1.42 0.50; Si -1.43 1.22 2.57; Si -0.04 -1.54 2.83; Si -0.96 -1.56 -2.77"}, "total_energies_over_the_lowest_site's_on_the_searches'_settings_eV": {"an_even_sample_of_the_places": [["3 Si, 1 W", 1.98], ["1 Si, 3 W", 1.27], ["2 Si, 3 W", 2.37], ["2 Si, 2 W", 2.61], ["2 Si, 3 W", 3.56], ["3 Si, 2 W", 3.17], ["1 Si, 3 W", 3.63], ["3 Si, 2 W", 3.26], ["2 Si, 4 W", 3.94], ["3 Si, 2 W", 4.12]], "one_period_of_the_chain": [{"from": "3 Si, 1 W", "site_eV": 2.95, "jump_Å": 1.8, "through": "2 Si, 2 W", "converged_saddle_eV": 3.39}, {"from": "3 Si, 2 W", "site_eV": 2.95, "jump_Å": 2.5, "through": "5 Si, 2 W", "rough_path's_top_eV": 3.55}, {"from": "3 Si, 2 W", "site_eV": 1.58, "jump_Å": 0.6, "through": "2 Si, 3 W", "top_eV": 1.9}, {"from": "2 Si, 2 W", "site_eV": 1.83, "jump_Å": 0.7, "through": "2 Si, 3 W", "top_eV": 1.68}, {"from": "2 Si, 2 W", "site_eV": 1.67, "jump_Å": 0.5, "saddle": "none on the potential"}, {"from": "2 Si, 2 W", "site_eV": 2.51, "jump_Å": 1.3, "through": "1 Si, 2 W", "top_eV": 3.41}, {"from": "2 Si, 2 W", "site_eV": 2.45, "jump_Å": 0.2, "through": "2 Si, 2 W", "top_eV": 2.82}, {"from": "2 Si, 2 W", "site_eV": 2.63, "jump_Å": 1.5, "through": "2 Si, 2 W", "rough_path's_top_eV": 2.54}, {"from": "3 Si, 2 W", "site_eV": 2.25, "jump_Å": 2.1, "through": "5 Si, 2 W", "rough_path's_top_eV": 2.4}, {"from": "4 Si, 3 W", "site_eV": 2.3, "jump_Å": 0.2, "through": "3 Si, 3 W", "top_eV": 2.47}, {"from": "2 Si, 3 W", "site_eV": 2.32, "jump_Å": 1.1, "through": "2 Si, 4 W", "top_eV": 2.26}, {"from": "2 Si, 3 W", "site_eV": 1.62, "jump_Å": 2.4, "through": "2 Si, 3 W", "converged_saddle_eV": 3.34}, {"from": "2 Si, 3 W", "site_eV": 2.37, "jump_Å": 1.3, "through": "2 Si, 1 W", "top_eV": 2.41}, {"from": "2 Si, 2 W", "site_eV": 2.02, "jump_Å": 3.3, "through": "1 Si, 4 W", "rough_path's_top_eV": 3.34}, {"from": "1 Si, 3 W", "site_eV": 2.99, "jump_Å": 0.0, "through": "1 Si, 3 W", "top_eV": 2.96}, {"from": "1 Si, 3 W", "site_eV": 2.93, "jump_Å": 1.3, "through": "1 Si, 3 W", "top_eV": 2.98}, {"from": "3 Si, 3 W", "site_eV": 2.2, "jump_Å": 1.4, "through": "4 Si, 4 W", "top_eV": 2.76}, {"from": "1 Si, 4 W", "site_eV": 1.71, "jump_Å": 0.6, "through": "3 Si, 3 W", "top_eV": 1.79}, {"from": "3 Si, 3 W", "site_eV": 1.58, "jump_Å": 1.9, "through": "2 Si, 3 W", "top_eV": 2.04}, {"from": "1 Si, 3 W", "site_eV": 1.27, "jump_Å": 0.7, "through": "1 Si, 3 W", "rough_path's_top_eV": 2.74}, {"from": "3 Si, 4 W", "site_eV": 2.05, "jump_Å": 0.5, "through": "3 Si, 4 W", "top_eV": 2.1}, {"from": "4 Si, 3 W", "site_eV": 2.0, "jump_Å": 2.3, "through": "3 Si, 1 W", "rough_path's_top_eV": 2.81}, {"from": "2 Si, 2 W", "site_eV": 1.66, "jump_Å": 2.0, "through": "3 Si, 2 W", "top_eV": 2.74}, {"from": "2 Si, 2 W", "site_eV": 2.01, "jump_Å": 2.8, "through": "4 Si, 2 W", "rough_path's_top_eV": 3.03}, {"from": "2 Si, 2 W", "site_eV": 1.72, "jump_Å": 0.9, "saddle": "none on the potential"}, {"from": "2 Si, 3 W", "site_eV": 2.13, "jump_Å": 0.7, "through": "2 Si, 3 W", "top_eV": 2.12}, {"from": "2 Si, 2 W", "site_eV": 1.57, "jump_Å": 0.9, "through": "2 Si, 2 W", "top_eV": 1.72}, {"from": "2 Si, 1 W", "site_eV": 1.64, "jump_Å": 0.2, "saddle": "none on the potential"}, {"from": "2 Si, 1 W", "site_eV": 1.74, "jump_Å": 0.8, "through": "2 Si, 2 W", "top_eV": 1.87}, {"from": "2 Si, 2 W", "site_eV": 1.61, "jump_Å": 2.2, "through": "2 Si, 1 W", "rough_path's_top_eV": 2.36}, {"from": "4 Si, 1 W", "site_eV": 2.28, "jump_Å": 1.2, "through": "3 Si, 1 W", "rough_path's_top_eV": 2.29}, {"from": "2 Si, 1 W", "site_eV": 2.24, "jump_Å": 1.7, "through": "4 Si, 2 W", "rough_path's_top_eV": 2.79}, {"from": "4 Si, 1 W", "site_eV": 2.16, "jump_Å": 0.6, "through": "4 Si, 2 W", "top_eV": 2.26}, {"from": "3 Si, 2 W", "site_eV": 2.23, "jump_Å": 0.5, "saddle": "none on the potential"}, {"from": "4 Si, 1 W", "site_eV": 2.23, "jump_Å": 1.8, "through": "3 Si, 2 W", "rough_path's_top_eV": 3.0}, {"from": "3 Si, 1 W", "site_eV": 2.73, "jump_Å": 1.6, "through": "4 Si, 2 W", "rough_path's_top_eV": 3.07}, {"from": "3 Si, 1 W", "site_eV": 2.5, "jump_Å": 0.2, "through": "2 Si, 1 W", "top_eV": 2.83}, {"from": "3 Si, 1 W", "site_eV": 2.95, "jump_Å": 0.1, "through": "3 Si, 1 W", "top_eV": 2.98}]}}}}, "doubts": ["Some of these results are doubtful; see the notes after them."], "notes_on_the_results": {"doubts": ["In cell 1, at the lowest site one of the host's Si atoms has moved 3.3 Å, to another place. The search can miss lower sites of that sort, and the way to this one wasn't calculated.", "In cell 2, at the lowest site one of the host's W atoms has moved 2.7 Å, to another place. The search can miss lower sites of that sort, and the way to this one wasn't calculated.", "In cell 3, at the lowest site one of the host's W atoms has moved 2.2 Å, to another place. The search can miss lower sites of that sort, and the way to this one wasn't calculated."]}, "run_times": ["r²SCAN relaxation of the glass alone, in VASP, 3 runs (108 atoms): 254 to 486 s each on 16 vCPUs (AMD EPYC).", "a map of the guest's sites and hops on the learned potential PET-MAD-S 1.6, 3 runs (109 atoms): 3,041 to 7,525 s each on 32 vCPUs (AMD EPYC, Intel Xeon).", "r²SCAN single points, relaxations and vibrations at the guest's sites, in VASP, 5 runs (109 atoms): 512 to 1,986 s each on 32 vCPUs (AMD EPYC, Intel Xeon).", "final r²SCAN single point without spin, in VASP, 11 runs (108 to 109 atoms): 575 to 1,389 s each on 32 vCPUs (AMD EPYC, Intel Xeon).", "final r²SCAN single point with spin, in VASP, 3 runs (108 atoms): 1,522 to 1,718 s each on 32 vCPUs (AMD EPYC, Intel Xeon).", "r²SCAN single points with and without spin, in VASP, 8 runs (109 atoms): 343 to 534 s each on 16 vCPUs (AMD EPYC, Intel Xeon).", "final PBEsol single point without spin, in VASP, 11 runs (108 to 109 atoms): 234 to 472 s each on 32 vCPUs (AMD EPYC, Intel Xeon).", "final RPBE single point without spin, in VASP, 11 runs (108 to 109 atoms): 322 to 851 s each on 32 vCPUs (AMD EPYC, Intel Xeon).", "r²SCAN relaxation of the glass with its guest taken out, in VASP, 25 runs (108 atoms): 349 to 1,263 s each on 16 vCPUs (AMD EPYC, Intel Xeon).", "r²SCAN single points, saddles and vibrations along the guest's chains of hops, in VASP, 3 runs (109 atoms): 7,151 to 20,321 s each on 32 vCPUs (AMD EPYC, Intel Xeon).", "the guest in the host's atoms' places, on the learned potential PET-MAD-S 1.6, 3 runs (109 atoms): 714 to 901 s each on 32 vCPUs (AMD EPYC, Intel Xeon).", "r²SCAN single points of the guest's gas or crystal, in VASP (2 atoms): 491 s on 16 vCPUs (AMD EPYC).", "PBEsol single points of the guest's gas or crystal, in VASP (2 atoms): 411 s on 16 vCPUs (AMD EPYC).", "RPBE single points of the guest's gas or crystal, in VASP (2 atoms): 429 s on 16 vCPUs (AMD EPYC)."]}